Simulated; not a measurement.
{"formula": "EuAg2Si2", "space_group": "I4/mmm", "property": "orbital make-up of the electronic states", "method": {"name": "r²SCAN, with Löwdin's projections of the states", "program": "our DFT code", "known_error": "In our tests on 61 crystals, our DFT code and VASP agreed within 0.05 eV on a centre and 1 point on a share nine times in ten, but another choice of orbitals often changes a share by 10 to 60% of itself, and typically moves a centre by 0.1 eV, or by 0.3 for an early metal's d and 0.7 for a metal's p."}, "notes": ["Our DFT code projects the states on free atoms' orbitals, made orthogonal by Löwdin's method, and our own script averages over energy, so counts and shares are approximate.", "A shell's centre is the mean energy of the middle 80% of its filled states, over all its element's atoms, and its marks are the means around their 10% and 90% points. Its count includes its share of the bonds, so a formally empty shell has one too.", "Energies are from the Fermi level, and states are counted down to −12 eV, or −17 for Eu 5d and Si 3p. A shell may have gaps between its marks, so its centre is a mean and needn't be a level. Weight in a distant band can pull a mark far out, and the centre too.", "Densities of states are of both spins, and are converged to about 5%, except beside narrow peaks and in dips. Those at the Fermi level are averaged over about 0.1 eV, so beside a steep edge they take in its tail.", "The rest of the states lies in shells that aren't named, such as most elements' outer s, or in no orbital, as between the atoms. Most metals' empty p shells aren't projected on, so their neighbours' counts and shares take in part of that weight.", "The d shell of Eu is wide enough to take in part of the neighbours' states, so its weight in the filled states and at the Fermi level can be too high.", "These states are calculated without spin–orbit coupling, which would split Eu 4f.", "The remaining notes are on the crystal's structure and ground state.", "r²SCAN puts Eu's filled 4f levels too high, which narrows the gap of a compound of divalent Eu or closes it, and its volume can be 5% too small.", "r²SCAN can choose the wrong magnetic order in a metal."], "values": {"filled_shells": {"Eu 5d": {"electrons_per_atom": 1.9, "centre_eV": -3.18, "lower_mark_eV": -8.8, "upper_mark_eV": -0.6}, "Eu 4f": {"electrons_per_atom": 6.8, "centre_eV": -0.34, "lower_mark_eV": -0.5, "upper_mark_eV": -0.2}, "Ag 4d": {"electrons_per_atom": 9.7, "centre_eV": -5.4, "lower_mark_eV": -6.4, "upper_mark_eV": -4.0}, "Si 3p": {"electrons_per_atom": 3.1, "centre_eV": -3.08, "lower_mark_eV": -6.6, "upper_mark_eV": -0.8}}, "states_at_the_fermi_level_per_eV_per_atom": 0.44, "mean_states_per_eV_per_atom_in_ranges_from_the_fermi_level": {"−1.5 to 0 eV": 1.32, "−0.3 to 0 eV": 1.65, "0 to 0.3 eV": 0.36, "0 to 1.5 eV": 0.24}, "shares_at_the_fermi_level_percent": {"Eu 4f": 43, "Si 3p": 28, "Eu 5d": 15, "Ag 4d": 5, "the rest": 9}, "states_at_the_fermi_level_per_eV_per_atom_of_its_element": {"Eu 5d": 0.33, "Eu 4f": 0.94, "Ag 4d": 0.059, "Si 3p": 0.3}}, "structure": {"cell": {"a": 4.279, "c": 10.599}, "sites": [["Eu", "2a", 0, 0, 0], ["Ag", "4d", 0, 0.5, 0.25], ["Si", "4e", 0, 0, 0.3913]], "relaxed_in": "r²SCAN", "starting_structure": "a measured one from the Crystallography Open Database"}, "ground_state": {"method": "r²SCAN", "program": "our DFT code", "energy_above_hull_meV_per_atom": 0, "magnetic_order": "antiferromagnetic"}, "notes_on_the_results": {"notes": ["Within 1.5 eV of the Fermi level the density of states, per eV and atom and averaged over about 0.1 eV, is highest (5.28) at −0.35 eV. It stays above half of that from −0.47 to −0.23 eV. Within 1.5 eV of the Fermi level it is lowest (0.16) at +1.20 eV."]}, "run_times": {"this_property": ["Our DFT code, r²SCAN single point with density of states (10 atoms, 405 k-points, 2,601-point k-mesh for the density of states, spin-polarised): 1.7 min on 16 vCPUs (AMD EPYC)."]}}